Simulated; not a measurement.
{"formula": "CaVO3", "space_group": "Pnma", "property": "surface energy and work function", "of": {"face": "(0 1 0)", "terminations": ["O, with V at 0.26 Å beneath it as cut", "CaO, with O at 1.62 Å beneath it as cut"]}, "method": {"name": "r²SCAN on a slab", "program": "dft", "known_error": "In our r²SCAN tests on four faces of Fe and Ni, work functions were 0.25 to 1.0 eV too low, and Fe's mean surface energy matched measurement; other magnets' are untested."}, "notes": ["The slab was started in the crystal's magnetic order, and no other was tried at the face.", "The surface stress is rough: in our test on one face of a metal, it went from 0.8 to 1.9 N/m with the mesh and the thickness.", "The moments are sizes, for each element's outermost atoms, however deep those lie. Each is within a sphere whose radius is about 0.4 of its atom's shortest bond, so a change in that bond at the face changes the value by that alone.", "The cut breaks 21.1 Ca–O (2.38 to 2.63 Å) and 7.0 V–O (1.91 Å) bonds per nm², for the two new faces together.", "The slab's two sides differ, so its energy and stress are their means, and any pair of numbers is in the order of the terminations.", "The slab's atoms weren't shaken in DFT, so any distortion that orders the orbitals at the face may have been missed. In our tests with a U on six faces whose ions have a choice of orbitals, shaking lowered two surface energies, by 12 and 23%.", "The slab is bare and stoichiometric. A learned potential (PET-OMat) chose its cut and starting positions, from which r²SCAN relaxed it, with its middle held. A reconstruction may have been missed, and no other thickness was tried.", "The remaining notes are on the crystal's structure and ground state.", "Without a U, r²SCAN can turn an insulating oxide or halide with moments into a metal.", "r²SCAN can give a metal moments that are too large, or that the real one lacks, and can choose the wrong order."], "caution": "Some of these results are doubtful; see the notes after them.", "structure": {"cell": {"a": 5.348, "b": 7.514, "c": 5.306}, "sites": [["Ca", "4c", 0.0349, 0.25, 0.4928], ["V", "4a", 0, 0, 0], ["O", "4c", 0.4865, 0.25, 0.5667], ["O", "8d", 0.2184, 0.5346, 0.7124]], "relaxed_in": "r²SCAN", "starting_structure": "a calculated one from the Materials Project", "slab": {"atoms": 40, "thickness_A": 15.0, "surface_cell": {"a": 5.31, "b": 5.35, "gamma": 90.0}}}, "values": {"mean_surface_energy_J_per_m2": 1.26, "work_function_eV": [4.42, 2.14], "mean_tensile_surface_stress_averaged_over_directions_N_per_m": 1.3, "outer_atoms_move_out_from_slab_middle_A": [{"O": -0.02}, {"Ca": -0.23, "O": -0.01}], "moment_within_spheres_of_topmost_atoms_μB": [{"V": 0.77}, {"V": 0.75}], "their_moment_within_spheres_in_the_crystal_μB": [{"V": 0.81}, {"V": 0.81}]}, "ground_state": {"method": "r²SCAN", "program": "dft", "energy_above_hull_meV_per_atom": 0, "magnetic_order": "ferromagnetic", "kind_of_order_is_decided_in_this_method": false}, "notes_on_the_results": {"notes": ["In r²SCAN+U (U = 1 eV on V) the crystal has a gap of 0.35 eV. Here it's relaxed and cut without the U, since our slabs can't be started from the orbitals that it fills with one. The slab's d or f electrons may still have settled in other orbitals than the crystal's, which isn't checked directly.", "The remaining notes are on the crystal's structure and ground state.", "Learned potentials relaxed some other structures of this formula and put them higher, and DFT didn't calculate them, so one may still be lower.", "The magnetic order is undecided, since the lowest states are too close to rank with confidence."]}, "run_times": {"this_property": ["The learned potential PET-OMat, first guess at the structure, which DFT may not use (20 atoms): 12 s on 4 vCPUs (AMD EPYC).", "The learned potential PET-OMat, screening and relaxations of candidate slabs, 4 runs: from 93 s (at most 96 atoms, 1 face) to 4.4 min (at most 96 atoms, 10 faces) on 16 vCPUs (AMD EPYC), summing to 11 min.", "r²SCAN relaxation in a fixed cell, 4 runs (spin-polarised, cell with vacuum): from 15 min (40 atoms, 49 k-points, 10 steps) to 2.9 h (80 atoms, 21 k-points, 17 steps) on 16 vCPUs, summing to 6.3 h.", "r²SCAN single point, 7 runs (spin-polarised): from 92 s (20 atoms, 1,144 k-points) to 21 min (80 atoms, 55 k-points, cell with vacuum) on 16 vCPUs, summing to 60 min.", "Together these used 119 vCPU-hours.", "These runs were for 4 cuts of its faces together."]}}